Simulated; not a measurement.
{"series": "On GaF₃(01-12) at its fivefold site, one Ga atom takes one dmae after another", "what_changes": "their number", "about": "These values are gathered from the members' own records, and the series may have further members that aren't given here. A pair of members is compared in the methods that have both. The methods disagree on it if two put it in opposite orders, each by more than any stated margin, and it's otherwise too close to tell if one is within that margin. Signs are counted likewise. A percentage is null where the mean size is within the margin. Agreement between methods doesn't show that they're right.", "quantities": [{"quantity": "the energy to take up the last ligand from its acid, in eV", "methods_and_checks": ["A model of a step in thermal atomic layer etching. Materials and reagents are varied systematically, so this pair needn't be a known or workable etch. Each value is the energy of its equation's right side less the left, so a large positive one is a very unfavourable step. What isn't in square brackets is a gas. Each gas is the one written molecule, though some would condense or form dimers, as those of Al and Ga do strongly. Plane-wave PAW DFT, with no zero-point terms. Learned potentials proposed the structures, r²SCAN+rVV10 converged them, and any other method is a single point on those. RPBE has no dispersion term, so can put a state that dispersion binds, as it does a large adsorbed molecule, far too high. This sort missed our check against the temperatures at which chlorosilanes and TiCl₄ begin to etch fluoride powders, which tests only an order. Over 17 cases, the energy of an atom's whole removal from one flat face in r²SCAN+rVV10 put 28 of 38 like pairs (74%) in the measured order, where the mark was 75% and chance gives 50%. Those cases rest on seven slabs, and no other ligand or sort of surface was tested. With two or more ligands on the atom, one search alone can miss a far lower form. "], "members": [{"member": "1", "note": "[surface] + Hdmae → [Ga with 1 dmae] + HF. With 1 dmae, 1 of the surface's own F has gone to a new site, and that state's energy includes this, on which the methods can differ much. dmae is 2-dimethylaminoethoxide.", "r²SCAN+rVV10": -1.85, "HSE06-D3(BJ)": -1.71, "rev-vdW-DF2": -1.68, "RPBE": -0.42, "ωB97M-V": -1.91}, {"member": "2", "note": "[Ga with 1 dmae] + Hdmae → [Ga with 2 dmae] + HF. With 1 dmae, 1 of the surface's own F has gone to a new site, and that state's energy includes this, on which the methods can differ much. With 2 dmae, 1 of the surface's own F has gone to a new site, and that state's energy includes this, on which the methods can differ much. dmae is 2-dimethylaminoethoxide. By a learned potential, the surface with 2 dmae on its Ga atom and 2 F fewer is metastable by about 0.6 eV.", "r²SCAN+rVV10": -0.78, "HSE06-D3(BJ)": -0.56, "rev-vdW-DF2": -0.57, "RPBE": 0.9, "ωB97M-V": -0.8}, {"member": "3", "note": "[Ga with 2 dmae] + Hdmae → [Ga with 3 dmae] + HF. With 2 dmae, 1 of the surface's own F has gone to a new site, and that state's energy includes this, on which the methods can differ much. With 3 dmae, 2 of the surface's own F have gone to new sites, and that state's energy includes this, on which the methods can differ much. dmae is 2-dimethylaminoethoxide. By a learned potential, the surface with 2 dmae on its Ga atom and 2 F fewer is metastable by about 0.6 eV. Its own record lists a doubt.", "r²SCAN+rVV10": -0.18, "HSE06-D3(BJ)": 0.0, "rev-vdW-DF2": 0.02, "ωB97M-V": -0.26}]}, {"quantity": "the energy for the atom to leave with its ligands, in eV", "methods_and_checks": ["A model of a step in thermal atomic layer etching. Materials and reagents are varied systematically, so this pair needn't be a known or workable etch. Each value is the energy of its equation's right side less the left, so a large positive one is a very unfavourable step. What isn't in square brackets is a gas. Each gas is the one written molecule, though some would condense or form dimers, as those of Al and Ga do strongly. Plane-wave PAW DFT, with no zero-point terms. Learned potentials proposed the structures, r²SCAN+rVV10 converged them, and any other method is a single point on those. RPBE has no dispersion term, so can put a state that dispersion binds, as it does a large adsorbed molecule, far too high. This sort missed our check against the temperatures at which chlorosilanes and TiCl₄ begin to etch fluoride powders, which tests only an order. Over 17 cases, the energy of an atom's whole removal from one flat face in r²SCAN+rVV10 put 28 of 38 like pairs (74%) in the measured order, where the mark was 75% and chance gives 50%. Those cases rest on seven slabs, and no other ligand or sort of surface was tested. With two or more ligands on the atom, one search alone can miss a far lower form. "], "members": [{"member": "1", "note": "[Ga with 1 dmae] → [vacancy] + GaF₂(dmae). With 1 dmae, 1 of the surface's own F has gone to a new site, and that state's energy includes this, on which the methods can differ much. In r²SCAN+rVV10 the vacancy can heal by 1.1 eV.", "r²SCAN+rVV10": 5.51, "HSE06-D3(BJ)": 4.92, "rev-vdW-DF2": 4.46, "RPBE": 2.07, "ωB97M-V": 5.39}, {"member": "2", "note": "[Ga with 2 dmae] → [vacancy] + GaF(dmae)₂. With 2 dmae, 1 of the surface's own F has gone to a new site, and that state's energy includes this, on which the methods can differ much. By a learned potential, the surface with 2 dmae on its Ga atom and 2 F fewer is metastable by about 0.6 eV. In r²SCAN+rVV10 the vacancy can heal by 1.1 eV.", "r²SCAN+rVV10": 5.93, "HSE06-D3(BJ)": 5.22, "rev-vdW-DF2": 4.77, "RPBE": 1.38, "ωB97M-V": 5.84}, {"member": "3", "note": "[Ga with 3 dmae] → [vacancy] + Ga(dmae)₃. With 3 dmae, 2 of the surface's own F have gone to new sites, and that state's energy includes this, on which the methods can differ much. By a learned potential, the surface with 3 dmae on its Ga atom and 3 F fewer is metastable by about 0.3 eV. In r²SCAN+rVV10 the vacancy can heal by 1.1 eV. Its own record lists a doubt.", "r²SCAN+rVV10": 6.78, "HSE06-D3(BJ)": 5.83, "rev-vdW-DF2": 5.35, "ωB97M-V": 6.71}]}, {"quantity": "the energy of the whole removal from this site, in eV", "methods_and_checks": ["A model of a step in thermal atomic layer etching. Materials and reagents are varied systematically, so this pair needn't be a known or workable etch. Each value is the energy of its equation's right side less the left, so a large positive one is a very unfavourable step. What isn't in square brackets is a gas. Each gas is the one written molecule, though some would condense or form dimers, as those of Al and Ga do strongly. Plane-wave PAW DFT, with no zero-point terms. Learned potentials proposed the structures, r²SCAN+rVV10 converged them, and any other method is a single point on those. RPBE has no dispersion term, so can put a state that dispersion binds, as it does a large adsorbed molecule, far too high. This sort missed our check against the temperatures at which chlorosilanes and TiCl₄ begin to etch fluoride powders, which tests only an order. Over 17 cases, the energy of an atom's whole removal from one flat face in r²SCAN+rVV10 put 28 of 38 like pairs (74%) in the measured order, where the mark was 75% and chance gives 50%. Those cases rest on seven slabs, and no other ligand or sort of surface was tested. With two or more ligands on the atom, one search alone can miss a far lower form. "], "members": [{"member": "1", "note": "[surface] + Hdmae → [vacancy] + GaF₂(dmae) + HF. In r²SCAN+rVV10 the vacancy can heal by 1.1 eV.", "r²SCAN+rVV10": 3.66, "HSE06-D3(BJ)": 3.21, "rev-vdW-DF2": 2.78, "RPBE": 1.64, "ωB97M-V": 3.48}, {"member": "2", "note": "[surface] + 2 Hdmae → [vacancy] + GaF(dmae)₂ + 2 HF. In r²SCAN+rVV10 the vacancy can heal by 1.1 eV.", "r²SCAN+rVV10": 3.3, "HSE06-D3(BJ)": 2.95, "rev-vdW-DF2": 2.51, "RPBE": 1.85, "ωB97M-V": 3.13}, {"member": "3", "note": "[surface] + 3 Hdmae → [vacancy] + Ga(dmae)₃ + 3 HF. In r²SCAN+rVV10 the vacancy can heal by 1.1 eV. Its own record lists a doubt.", "r²SCAN+rVV10": 3.97, "HSE06-D3(BJ)": 3.56, "rev-vdW-DF2": 3.12, "RPBE": 2.8, "ωB97M-V": 3.74}], "agreement": {"margin": 0.03, "all methods but RPBE": {"on_each_member's_sign": {"agree": 3, "disagree": 0}, "on_each_pair's_order": {"agree": 3, "disagree": 0}}, "all methods": {"on_each_member's_sign": {"agree": 3, "disagree": 0}, "on_each_pair's_order": {"agree": 2, "disagree": 1}}, "HSE06-D3(BJ) against r²SCAN+rVV10": {"on_each_member's_sign": {"agree": 3, "disagree": 0}, "on_each_pair's_order": {"agree": 3, "disagree": 0}, "mean_difference": -0.403, "mean_absolute_difference_as_percent_of_the_mean_size": 11.1, "mean_absolute_difference_in_changes_between_members_as_percent_of_their_mean_size": 14.9}, "rev-vdW-DF2 against r²SCAN+rVV10": {"on_each_member's_sign": {"agree": 3, "disagree": 0}, "on_each_pair's_order": {"agree": 3, "disagree": 0}, "mean_difference": -0.84, "mean_absolute_difference_as_percent_of_the_mean_size": 23.1, "mean_absolute_difference_in_changes_between_members_as_percent_of_their_mean_size": 13.4}, "ωB97M-V against r²SCAN+rVV10": {"on_each_member's_sign": {"agree": 3, "disagree": 0}, "on_each_pair's_order": {"agree": 3, "disagree": 0}, "mean_difference": -0.193, "mean_absolute_difference_as_percent_of_the_mean_size": 5.3, "mean_absolute_difference_in_changes_between_members_as_percent_of_their_mean_size": 9.0}, "RPBE against r²SCAN+rVV10": {"on_each_member's_sign": {"agree": 3, "disagree": 0}, "on_each_pair's_order": {"agree": 2, "disagree": 1}, "mean_difference": -1.55, "mean_absolute_difference_as_percent_of_the_mean_size": 42.5, "mean_absolute_difference_in_changes_between_members_as_percent_of_their_mean_size": 126.9}}}, {"quantity": "the energy of the whole removal from the bulk crystal, in eV", "methods_and_checks": ["A model of a step in thermal atomic layer etching. Materials and reagents are varied systematically, so this pair needn't be a known or workable etch. Each value is the energy of its equation's right side less the left, so a large positive one is a very unfavourable step. What isn't in square brackets is a gas. Each gas is the one written molecule, though some would condense or form dimers, as those of Al and Ga do strongly. Plane-wave PAW DFT, with no zero-point terms. Learned potentials proposed the structures, r²SCAN+rVV10 converged them, and any other method is a single point on those. RPBE has no dispersion term, so can put a state that dispersion binds, as it does a large adsorbed molecule, far too high. This sort missed our check against the temperatures at which chlorosilanes and TiCl₄ begin to etch fluoride powders, which tests only an order. Over 17 cases, the energy of an atom's whole removal from one flat face in r²SCAN+rVV10 put 28 of 38 like pairs (74%) in the measured order, where the mark was 75% and chance gives 50%. Those cases rest on seven slabs, and no other ligand or sort of surface was tested. With two or more ligands on the atom, one search alone can miss a far lower form. "], "members": [{"member": "1", "note": "[Ga's share of the crystal] + Hdmae → GaF₂(dmae) + HF.", "r²SCAN+rVV10": 1.83, "HSE06-D3(BJ)": 1.51, "rev-vdW-DF2": 1.26, "RPBE": 0.5}, {"member": "2", "note": "[Ga's share of the crystal] + 2 Hdmae → GaF(dmae)₂ + 2 HF.", "r²SCAN+rVV10": 1.47, "HSE06-D3(BJ)": 1.25, "rev-vdW-DF2": 0.99, "RPBE": 0.71, "ωB97M-V": 1.33}, {"member": "3", "note": "[Ga's share of the crystal] + 3 Hdmae → Ga(dmae)₃ + 3 HF. Its own record lists a doubt.", "r²SCAN+rVV10": 2.14, "HSE06-D3(BJ)": 1.86, "rev-vdW-DF2": 1.6, "RPBE": 1.66, "ωB97M-V": 1.94}]}]}